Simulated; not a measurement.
{"formula": "Cs2HgSnI4", "space_group": "C2/m", "property": "orbital make-up of the electronic states", "method": {"name": "r²SCAN+rVV10, with Löwdin's projections of the states", "program": "our DFT code", "known_error": "In our tests on 61 crystals, our DFT code and VASP agreed within 0.05 eV on a centre and 1 point on a share nine times in ten, but another choice of orbitals often changes a share by 10 to 60% of itself, and typically moves a centre by 0.1 eV, or by 0.3 for an early metal's d and 0.7 for a metal's p."}, "notes": ["Our DFT code projects the states on free atoms' orbitals, made orthogonal by Löwdin's method, and our own script averages over energy, so counts and shares are approximate.", "A shell's centre is the mean energy of the middle 80% of its filled states, over all its element's atoms, and its marks are the means around their 10% and 90% points. Its count includes its share of the bonds, so a formally empty shell has one too.", "Energies are from the valence-band top, and states are counted down to −17 eV. A shell may have gaps between its marks, so its centre is a mean and needn't be a level. Weight in a distant band can pull a mark far out, and the centre too.", "The shares of the highest filled and the lowest empty state are means over any states that are degenerate with them. Those within 0.3 eV can differ, since a flatter band nearby can outweigh that state.", "The rest of the states lies in shells that aren't named, such as most elements' outer s, or in no orbital, as between the atoms. Most metals' empty p shells aren't projected on, so their neighbours' counts and shares take in part of that weight.", "The empty d shell of Cs isn't projected on, so the other atoms' shares take in part of that weight.", "These states are calculated without spin–orbit coupling, which would split Cs 5p, Hg 5d, I 5p and Sn 5p.", "The remaining notes are on the crystal's structure and ground state.", "The gap of a halide in r²SCAN+rVV10 is typically 25 to 35% too narrow, by our tests.", "With spin–orbit coupling a gap in r²SCAN+rVV10 is usually too narrow, so it needn't be nearer the real one than the gap without."], "values": {"filled_shells": {"Cs 5p": {"electrons_per_atom": 6.0, "centre_eV": -7.93, "lower_mark_eV": -8.0, "upper_mark_eV": -7.8}, "Hg 5d": {"electrons_per_atom": 10.0, "centre_eV": -5.28, "lower_mark_eV": -5.4, "upper_mark_eV": -5.2}, "Sn 5s": {"electrons_per_atom": 2.0, "centre_eV": -5.3, "lower_mark_eV": -7.4, "upper_mark_eV": -0.3}, "Sn 5p": {"electrons_per_atom": 1.6, "centre_eV": null, "lower_mark_eV": null, "upper_mark_eV": -2.1}, "I 5p": {"electrons_per_atom": 5.5, "centre_eV": -1.6, "lower_mark_eV": -3.0, "upper_mark_eV": -0.6}}, "shares_within_0.3_eV_of_the_valence_band_top_percent": {"I 5p": 74, "Sn 5s": 22, "the rest": 4}, "shares_within_0.3_eV_of_the_conduction_band_bottom_percent": {"Sn 5p": 73, "I 5p": 14, "the rest": 13}, "shares_of_the_highest_filled_state_percent": {"I 5p": 74, "Sn 5s": 22, "the rest": 3}, "shares_of_the_lowest_empty_state_percent": {"Sn 5p": 76, "I 5p": 10, "the rest": 14}}, "structure": {"cell": {"a": 14.446, "b": 4.969, "c": 10.336, "beta": 107.87}, "sites": [["Cs", "4i", 0.3126, 0, 0.7987], ["Hg", "2a", 0, 0, 0], ["Sn", "2d", 0, 0.5, 0.5], ["I", "4i", 0.1256, 0, 0.443], ["I", "4i", 0.3837, 0, 0.1868]], "relaxed_in": "r²SCAN+rVV10", "starting_structure": "a calculated one from the Alexandria database"}, "ground_state": {"method": "r²SCAN+rVV10", "program": "our DFT code", "energy_above_hull_meV_per_atom": 80, "magnetic_order": "none"}, "notes_on_the_results": {"notes": ["Part of Sn 5p lies far down, among the s bands, which pull its lower mark down to −10.8 eV, and can pull its centre too, which comes out at −3.38 eV, so neither is given as a value.", "The highest energy at which Cs 5p holds most of the states is −7.80 eV, and the next band begins 1.20 eV above that."]}, "run_times": {"this_property": ["Our DFT code, r²SCAN+rVV10 single point with density of states (8 atoms, 108 k-points, 864-point k-mesh for the density of states): 76 s on 16 vCPUs (Intel Xeon)."]}}